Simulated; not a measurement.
{"formula": "SrCaSb", "space_group": "I4/mmm", "property": "relaxed structure and formation energy", "method": {"name": "r²SCAN+rVV10", "program": "dft", "known_error": "On compounds with a large volume per atom in our tests, it missed measured formation enthalpies by 0.06 eV per atom and volumes by 1.7% on average. Its competing phases and elements may have used one too. Put on one zero, their energies agreed within 0.13 meV per atom in nine of ten, but about one magnetic run in fifty ended in another state."}, "notes": ["A learned potential took the relaxation's first steps, and DFT finished it. No distortion of lower symmetry was looked for, except any that an order of spins or orbitals brings, so the crystal may be unstable against one.", "The values with spin–orbit coupling rest on a further run, with no atom moved. All the others leave it out.", "The hull is built from a list of measured and predicted phases of these elements, in the same method. Most of those were relaxed by a learned potential and then loosely by DFT, which in a few left the potential's cell as it was.", "Our list of phases has no other structure of this formula, so none was compared."], "caution": "Some of these results are doubtful; see the notes after them.", "structure": {"cell": {"a": 4.866, "c": 17.274}, "sites": [["Sr", "4e", 0, 0, 0.1744], ["Ca", "4c", 0, 0.5, 0], ["Sb", "4e", 0, 0, 0.3692]], "relaxed_in": "r²SCAN+rVV10", "before_relaxation": {"source": "a calculated one from the Alexandria database", "space_group": "I4/mmm", "cell": {"a": 4.907, "c": 17.398}, "sites": [["Sr", "4e", 0, 0, 0.1743], ["Ca", "4c", 0, 0.5, 0], ["Sb", "4e", 0, 0, 0.3691]]}}, "values": {"formation_energy_eV_per_atom": -1.124, "energy_above_hull_meV_per_atom": 0, "cohesive_energy_eV_per_atom": 3.44, "band_gap_eV": 0.31, "gap_is_direct": false, "least_direct_gap_eV": 0.37, "density_g_per_cm3": 4.05, "volume_Å3_per_atom": 34.08, "magnetic_order": "none", "formation_energy_with_spin_orbit_eV_per_atom": -1.123, "band_gap_with_spin_orbit_eV": 0.31, "least_direct_gap_with_spin_orbit_eV": 0.37, "dimensions_of_bonding": 3, "is_polar": false, "nearest_neighbours_Å": {"Ca–Sb": 3.32, "Sr–Sb": 3.37}, "neighbours": {"Sr": "5 Sb (1 at 3.37 and 4 at 3.52 Å) and 4 Ca at 3.87 Å", "Ca": "4 Sb at 3.32 Å, 4 Ca at 3.44 Å and 4 Sr at 3.87 Å", "Sb": "4 Ca at 3.32 Å and 5 Sr (1 at 3.37 and 4 at 3.52 Å)"}, "lowest_mixture_of_other_formulas": [{"formula": "Sr5Sb3", "space_group": "P6_3/mcm", "share_of_atoms": 0.533, "formation_energy_eV_per_atom": -1.224, "structure_is_from": "the Materials Project"}, {"formula": "Ca2Sb", "space_group": "I4/mmm", "share_of_atoms": 0.4, "formation_energy_eV_per_atom": -1.066, "structure_is_from": "the Materials Project"}, {"formula": "Ca", "share_of_atoms": 0.067}], "energy_above_that_mixture_meV_per_atom": -45}, "notes_on_the_results": {"notes": ["With a gap as narrow as this crystal's, r²SCAN+rVV10 can put the wrong valley lowest, as it does in Ge.", "The formation energy is relative to fcc Sr (ferromagnetic in r²SCAN+rVV10, unlike the real metal; the moments lower it by about 8 meV per atom), fcc Ca and rhombohedral Sb.", "The relaxed crystal is itself among the listed phases, one from Alexandria.", "No moments survive from a start with parallel spins.", "The band gap is indirect, from a point near k = (0.37, 0.38, 1) to the zone-boundary point k = (0, 0, 1). The least direct gap lies at the zone-boundary point k = (0.5, 0.5, 0.5). Here k is in the reciprocal axes of the conventional cell.", "Spin–orbit coupling changes the gap little, and narrows the direct gaps little on average, so the bands are taken not to be inverted by it.", "In r²SCAN+rVV10, a gap as narrow as this crystal's is often half the real one, or less."]}, "run_times": {"relaxation_and_ground_state": ["The learned potential PET-MAD, first guess at the structure, which DFT may not use (6 atoms): 11 s on 4 vCPUs (AMD EPYC).", "r²SCAN+rVV10 single point, 5 runs (6 atoms): from 6 s (75 k-points, light settings) to 10 s (75 k-points, spin-polarised, light settings) on 4 vCPUs (AMD EPYC), summing to 42 s.", "r²SCAN+rVV10 relaxation (6 atoms, 100 k-points, 5 steps): 12 s on 4 vCPUs (AMD EPYC).", "r²SCAN+rVV10 single point with band energies, 2 runs (6 atoms, 147 k-points): 11 s (bands at 27 k-points) and 18 s (bands at 62 k-points) on 4 vCPUs (AMD EPYC).", "r²SCAN+rVV10+SOC single point with band energies, 2 runs (6 atoms, 75 k-points): 8 s (with a search for the band edges over many further k-points) and 9 s (bands at 9 k-points) on 16 vCPUs (AMD EPYC).", "Together these used 11 vCPU-minutes."]}}